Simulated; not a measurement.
{"pair": "Zn–Te", "atomic_numbers": [30, 52], "series": ["Short-range repulsion between Zn and another atom", "Short-range repulsion between Te and another atom"], "about": "The energy of two neutral atoms as they're pushed together, over that of the separate atoms in the same method. It sets how an ion scatters and slows in plasma etching, sputtering and implantation. Each value is that of the lowest electronic state found with the nuclei at rest. A real collision can be too fast to stay in that state, and can eject electrons, and in a solid the neighbours change the last few eV.", "method": "All-electron calculations in PySCF, spin-unrestricted, with scalar relativity (spin-free X2C), Gaussian nuclei, density fitting and no spin–orbit coupling. The basis is Dyall's uncontracted all-electron triple-zeta one, to which we added even-tempered diffuse functions, and d and f functions in its gaps. It has no counterpoise correction. Of the functionals, r²SCAN is the main one, and only ωB97M-V has a term for dispersion.", "search": "At each distance r²SCAN searched the spins and the numbers of filled σ, π, δ and φ orbitals, in the like double-zeta basis, with real orbitals and the symmetry C2v. It moved one electron at a time, tried the neighbouring distances' configurations and orbitals, and tried opposite spins on the two atoms. The other methods ranked up to twelve of its configurations within 2 eV of its lowest, in that basis. Its own lowest few and each of theirs were then run in the triple-zeta basis, where each method gives its lowest. They all start from r²SCAN's orbitals, so they can miss a state that it puts higher or lacks, as where Hartree–Fock would part the two spins further, or slide into another of the same symmetry. No solution's stability was tested, so one may be a saddle point, and too high. For each free atom, up to eight within 2 eV were run in every method. A d-block atom was also run from every high-spin filling of its s and d orbitals, and of their hybrids. Under about 100 eV, Hartree–Fock then made a like search of its own for the pair, and gives the lower of its two results. MP2 and CCSD(T) weren't run on that search's states.", "correlated_methods": "CCSD(T) is unrestricted MP2 in the triple-zeta basis, plus the difference between CCSD(T) and MP2 in the double-zeta one, without its highest empty orbitals. For the pair it's the lowest over the configurations that are lowest in r²SCAN, ωB97M-V or MP2. A run with an amplitude over 0.6 has broken down, and isn't counted, for the pair or for an atom. CCSD(T) also needs the same Hartree–Fock determinant in both bases. So under 100 eV it isn't given where a jump in the difference between their MP2 correlation energies suggests otherwise, as at about 0.2% of points. MP2 and CCSD(T) correlate the outer 28 of the 82 electrons, and are given only at distances where a gap still lies between those and the rest. In MP2 tests of four heavy pairs that freeze shallow shells, that raised the repulsion by up to 4% at 20 to 110 eV, and by up to 16% at a few eV.", "formulas": "ZBL, Kr–C and Molière aren't calculations of this pair. They're the general screened Coulomb formulas that simulators of sputtering and implantation use, with the last two on Firsov's screening length, as in SDTrimSP's manual (Mutzke et al., report IPP 2019-02).", "numerical_checks": "A sample of 89 pairs was searched again, about twice as widely. Atoms with open d shells are the hardest to search, and there is one such atom in 39 of those pairs, and two in 14. Of the sample's 1845 distances, the second search was over 0.05 eV lower at 5 (at worst by 0.08 eV, for Mg–La at 2.2 Å, or 4% of its energy of 2.11 eV), and the first at 4 (at worst by 0.12 eV, for Br–Zr at 2 Å, or 7.1% of its energy of -1.67 eV). At 24 test geometries of 12 pairs, a much finer grid, exact integrals on the same density, and dropping fewer nearly dependent functions each moved r²SCAN's repulsion by at most 0.004 eV, and at most 0.7%.", "lab_check": "This sort of pair hasn't been checked against measurements, which we have only for pairs of noble gases. Pairs of noble gases missed our check against 26 curves of 14 pairs, which were fitted to the scattering of fast beams between 1954 and 1974, and mostly come from one review (Leonas, Sov. Phys. Usp. 15, 266 (1973)). At the middles of those curves, from 0.4 to 78 eV, r²SCAN's closest approach is off by a mean 5.4% (the mark was 5%, the signed mean is +3.7% and the worst 13%), CCSD(T)'s by 5.4% and the ZBL formula's by 9.7%. In its changes between pairs, of a mean 0.61 Å, r²SCAN is off by 21% (the mark was a third), with the right sign in 219 of the 222 over 0.1 Å.", "free_atoms_in_r²SCAN": {"Zn": {"spin": 0, "highest_filled_level_eV": -6.22}, "Te": {"spin": 2, "highest_filled_level_eV": -5.5}}, "energies_eV": [{"distance_Å": 0.3, "r²SCAN": 9489.0, "LDA": 9464.4, "PBE0": 9483.7, "ωB97M-V": 9489.2, "Hartree–Fock": 9502.9, "ZBL": 9732.2, "Kr–C": 9320.3, "Molière": 9846.5}, {"distance_Å": 0.35, "r²SCAN": 6377.9, "LDA": 6357.8, "PBE0": 6373.6, "ωB97M-V": 6378.6, "Hartree–Fock": 6388.2, "ZBL": 6532.5, "Kr–C": 6254.5, "Molière": 6906.1}, {"distance_Å": 0.4, "r²SCAN": 4490.5, "LDA": 4474.2, "PBE0": 4488.0, "ωB97M-V": 4492.1, "Hartree–Fock": 4501.8, "ZBL": 4537.5, "Kr–C": 4332.9, "Molière": 4996.4}, {"distance_Å": 0.45, "r²SCAN": 3187.9, "LDA": 3175.3, "PBE0": 3185.4, "ωB97M-V": 3189.0, "Hartree–Fock": 3194.2, "ZBL": 3239.4, "Kr–C": 3079.6, "Molière": 3695.7}, {"distance_Å": 0.5, "r²SCAN": 2270.8, "LDA": 2260.9, "PBE0": 2269.0, "ωB97M-V": 2272.2, "Hartree–Fock": 2275.2, "ZBL": 2364.9, "Kr–C": 2236.0, "Molière": 2778.5}, {"distance_Å": 0.6, "r²SCAN": 1241.5, "LDA": 1234.4, "PBE0": 1240.8, "ωB97M-V": 1243.0, "Hartree–Fock": 1245.9, "ZBL": 1328.0, "Kr–C": 1240.7, "Molière": 1625.4}, {"distance_Å": 0.7, "r²SCAN": 735.4, "LDA": 730.1, "PBE0": 735.4, "ωB97M-V": 737.3, "Hartree–Fock": 741.0, "MP2": 738.7, "CCSD(T)": 739.4, "ZBL": 785.9, "Kr–C": 725.7, "Molière": 981.5}, {"distance_Å": 0.8, "r²SCAN": 448.8, "LDA": 444.0, "PBE0": 449.0, "ωB97M-V": 450.4, "Hartree–Fock": 455.4, "MP2": 450.1, "CCSD(T)": 451.4, "ZBL": 483.5, "Kr–C": 441.2, "Molière": 605.8}, {"distance_Å": 0.9, "r²SCAN": 272.5, "LDA": 268.8, "PBE0": 272.8, "ωB97M-V": 273.8, "Hartree–Fock": 277.6, "MP2": 272.6, "CCSD(T)": 273.9, "ZBL": 306.7, "Kr–C": 276.1, "Molière": 380.0}, {"distance_Å": 1.0, "r²SCAN": 165.9, "LDA": 163.1, "PBE0": 166.3, "ωB97M-V": 167.1, "Hartree–Fock": 169.8, "MP2": 165.5, "CCSD(T)": 166.6, "ZBL": 199.5, "Kr–C": 176.6, "Molière": 241.4}, {"distance_Å": 1.1, "r²SCAN": 102.6, "LDA": 100.4, "PBE0": 103.0, "ωB97M-V": 103.6, "Hartree–Fock": 105.7, "MP2": 102.0, "CCSD(T)": 102.9, "ZBL": 132.6, "Kr–C": 114.8, "Molière": 154.9}, {"distance_Å": 1.2, "r²SCAN": 64.51, "LDA": 62.67, "PBE0": 64.94, "ωB97M-V": 65.44, "Hartree–Fock": 67.25, "MP2": 63.9, "CCSD(T)": 64.72, "ZBL": 89.9, "Kr–C": 75.55, "Molière": 100.2}, {"distance_Å": 1.3, "r²SCAN": 41.03, "LDA": 39.43, "PBE0": 41.43, "ωB97M-V": 41.85, "Hartree–Fock": 43.61, "MP2": 40.43, "CCSD(T)": 41.21, "ZBL": 62.01, "Kr–C": 50.21, "Molière": 65.3}, {"distance_Å": 1.4, "r²SCAN": 26.13, "LDA": 24.7, "PBE0": 26.5, "ωB97M-V": 26.85, "Hartree–Fock": 28.63, "MP2": 25.58, "CCSD(T)": 26.32, "ZBL": 43.47, "Kr–C": 33.64, "Molière": 42.8}, {"distance_Å": 1.5, "r²SCAN": 16.45, "LDA": 15.15, "PBE0": 16.79, "ωB97M-V": 17.09, "Hartree–Fock": 18.87, "MP2": 15.97, "CCSD(T)": 16.67, "ZBL": 30.92, "Kr–C": 22.68, "Molière": 28.2}, {"distance_Å": 1.6, "r²SCAN": 10.07, "LDA": 8.896, "PBE0": 10.37, "ωB97M-V": 10.63, "Hartree–Fock": 12.39, "MP2": 9.664, "CCSD(T)": 10.31, "ZBL": 22.29, "Kr–C": 15.37, "Molière": 18.66}, {"distance_Å": 1.8, "r²SCAN": 3.079, "LDA": 2.104, "PBE0": 3.297, "ωB97M-V": 3.517, "Hartree–Fock": 5.105, "MP2": 2.803, "CCSD(T)": 3.337, "ZBL": 12.0, "Kr–C": 7.151, "Molière": 8.263}, {"distance_Å": 2.0, "r²SCAN": 0.17, "LDA": -0.651, "PBE0": 0.316, "ωB97M-V": 0.523, "Hartree–Fock": 1.9, "MP2": 0.0, "CCSD(T)": 0.415, "ZBL": 6.721, "Kr–C": 3.372, "Molière": 3.705}, {"distance_Å": 2.2, "r²SCAN": -0.823, "LDA": -1.539, "PBE0": -0.737, "ωB97M-V": -0.53, "Hartree–Fock": 0.553, "MP2": -0.923, "CCSD(T)": -0.61, "ZBL": 3.882, "Kr–C": 1.607, "Molière": 1.678}, {"distance_Å": 2.4, "r²SCAN": -0.927, "LDA": -1.581, "PBE0": -0.893, "ωB97M-V": -0.691, "Hartree–Fock": -0.169, "MP2": -0.98, "CCSD(T)": -0.76, "ZBL": 2.296, "Kr–C": 0.772, "Molière": 0.766}], "closest_approach": {"about": "The turning point of a head-on collision with that energy in the centre-of-mass frame, by interpolating each method's energies.", "values": [{"energy_eV": 1, "distance_Å": {"r²SCAN": 1.919, "LDA": 1.859, "PBE0": 1.933, "ωB97M-V": 1.951, "Hartree–Fock": 2.12, "MP2": 1.903, "CCSD(T)": 1.94, "ZBL": 2.731, "Kr–C": 2.329, "Molière": 2.332}, "formulas'_errors_in_%_of_r²SCAN's_distance": {"ZBL": 42.3, "Kr–C": 21.4, "Molière": 21.5}, "of_the_methods_but_Hartree–Fock": {"spread_in_%_of_r²SCAN's_distance": 4.8, "against_ZBL": "all stop the atoms closer together"}}, {"energy_eV": 3, "distance_Å": {"r²SCAN": 1.804, "LDA": 1.76, "PBE0": 1.814, "ωB97M-V": 1.824, "Hartree–Fock": 1.911, "MP2": 1.791, "CCSD(T)": 1.816, "ZBL": 2.297, "Kr–C": 2.031, "Molière": 2.053}, "formulas'_errors_in_%_of_r²SCAN's_distance": {"ZBL": 27.4, "Kr–C": 12.6, "Molière": 13.8}, "of_the_methods_but_Hartree–Fock": {"spread_in_%_of_r²SCAN's_distance": 3.5, "against_ZBL": "all stop the atoms closer together"}}, {"energy_eV": 10, "distance_Å": {"r²SCAN": 1.601, "LDA": 1.579, "PBE0": 1.607, "ωB97M-V": 1.612, "Hartree–Fock": 1.649, "MP2": 1.594, "CCSD(T)": 1.606, "ZBL": 1.862, "Kr–C": 1.712, "Molière": 1.753}, "formulas'_errors_in_%_of_r²SCAN's_distance": {"ZBL": 16.2, "Kr–C": 6.9, "Molière": 9.5}, "of_the_methods_but_Hartree–Fock": {"spread_in_%_of_r²SCAN's_distance": 2.1, "against_ZBL": "all stop the atoms closer together"}}, {"energy_eV": 30, "distance_Å": {"r²SCAN": 1.37, "LDA": 1.359, "PBE0": 1.372, "ωB97M-V": 1.375, "Hartree–Fock": 1.389, "MP2": 1.365, "CCSD(T)": 1.371, "ZBL": 1.509, "Kr–C": 1.429, "Molière": 1.485}, "formulas'_errors_in_%_of_r²SCAN's_distance": {"ZBL": 10.2, "Kr–C": 4.3, "Molière": 8.4}, "of_the_methods_but_Hartree–Fock": {"spread_in_%_of_r²SCAN's_distance": 1.2, "against_ZBL": "all stop the atoms closer together"}}, {"energy_eV": 100, "distance_Å": {"r²SCAN": 1.105, "LDA": 1.101, "PBE0": 1.106, "ωB97M-V": 1.108, "Hartree–Fock": 1.112, "MP2": 1.104, "CCSD(T)": 1.106, "ZBL": 1.172, "Kr–C": 1.133, "Molière": 1.201}, "formulas'_errors_in_%_of_r²SCAN's_distance": {"ZBL": 6.0, "Kr–C": 2.5, "Molière": 8.6}, "of_the_methods_but_Hartree–Fock": {"spread_in_%_of_r²SCAN's_distance": 0.6, "against_ZBL": "all stop the atoms closer together"}}, {"energy_eV": 300, "distance_Å": {"r²SCAN": 0.881, "LDA": 0.878, "PBE0": 0.881, "ωB97M-V": 0.882, "Hartree–Fock": 0.884, "MP2": 0.881, "CCSD(T)": 0.882, "ZBL": 0.905, "Kr–C": 0.882, "Molière": 0.952}, "formulas'_errors_in_%_of_r²SCAN's_distance": {"ZBL": 2.8, "Kr–C": 0.1, "Molière": 8.1}, "of_the_methods_but_Hartree–Fock": {"spread_in_%_of_r²SCAN's_distance": 0.4, "against_ZBL": "all stop the atoms closer together"}}, {"energy_eV": 1000, "distance_Å": {"r²SCAN": 0.64, "LDA": 0.639, "PBE0": 0.64, "ωB97M-V": 0.64, "Hartree–Fock": 0.641, "ZBL": 0.653, "Kr–C": 0.639, "Molière": 0.696}, "formulas'_errors_in_%_of_r²SCAN's_distance": {"ZBL": 2.0, "Kr–C": -0.1, "Molière": 8.8}, "of_the_methods_but_Hartree–Fock": {"spread_in_%_of_r²SCAN's_distance": 0.2, "against_ZBL": "all stop the atoms closer together"}}, {"energy_eV": 3000, "distance_Å": {"r²SCAN": 0.4589, "LDA": 0.4583, "PBE0": 0.4588, "ωB97M-V": 0.4589, "Hartree–Fock": 0.4592, "ZBL": 0.4619, "Kr–C": 0.454, "Molière": 0.4863}, "formulas'_errors_in_%_of_r²SCAN's_distance": {"ZBL": 0.7, "Kr–C": -1.1, "Molière": 6.0}, "of_the_methods_but_Hartree–Fock": {"spread_in_%_of_r²SCAN's_distance": 0.1, "against_ZBL": "all stop the atoms closer together"}}]}, "momentum_transfer_cross_section": {"about": "The classical scattering integral of 1 − cos θ over the impact area, at that energy in the centre-of-mass frame, by our own quadrature. A calculated curve counts only where it's positive, so the pair's attraction is left out. The nuclear stopping is the energy that the moving atom loses to one at rest, integrated over the impact area, and so is that area times half its loss in a head-on collision. It's for the elements' mean masses, and leaves out electronic stopping.", "values": [{"energy_eV": 100, "area_Å²": {"r²SCAN": 4.4, "LDA": 4.36, "PBE0": 4.41, "ωB97M-V": 4.42, "Hartree–Fock": 4.45, "MP2": 4.39, "CCSD(T)": 4.4, "ZBL": 5.02, "Kr–C": 4.65, "Molière": 5.15}, "formulas'_errors_in_%_of_r²SCAN's_area": {"ZBL": 14.1, "Kr–C": 5.6, "Molière": 17.0}, "nuclear_stopping": {"Zn on Te": {"energy_in_the_laboratory_eV": 151, "eV_Å²": {"r²SCAN": 298.0, "ZBL": 340.0}}, "Te on Zn": {"energy_in_the_laboratory_eV": 295, "eV_Å²": {"r²SCAN": 582.0, "ZBL": 664.0}}}}, {"energy_eV": 300, "area_Å²": {"r²SCAN": 2.85, "LDA": 2.83, "PBE0": 2.85, "ωB97M-V": 2.86, "Hartree–Fock": 2.87, "MP2": 2.85, "CCSD(T)": 2.85, "ZBL": 3.07, "Kr–C": 2.9, "Molière": 3.34}, "formulas'_errors_in_%_of_r²SCAN's_area": {"ZBL": 7.6, "Kr–C": 1.9, "Molière": 17.1}, "nuclear_stopping": {"Zn on Te": {"energy_in_the_laboratory_eV": 454, "eV_Å²": {"r²SCAN": 579.0, "ZBL": 623.0}}, "Te on Zn": {"energy_in_the_laboratory_eV": 886, "eV_Å²": {"r²SCAN": 1130.0, "ZBL": 1220.0}}}}, {"energy_eV": 1000, "area_Å²": {"r²SCAN": 1.6, "LDA": 1.59, "PBE0": 1.6, "ωB97M-V": 1.6, "Hartree–Fock": 1.61, "ZBL": 1.66, "Kr–C": 1.58, "Molière": 1.88}, "formulas'_errors_in_%_of_r²SCAN's_area": {"ZBL": 3.5, "Kr–C": -1.0, "Molière": 17.2}, "nuclear_stopping": {"Zn on Te": {"energy_in_the_laboratory_eV": 1512, "eV_Å²": {"r²SCAN": 1080.0, "ZBL": 1120.0}}, "Te on Zn": {"energy_in_the_laboratory_eV": 2952, "eV_Å²": {"r²SCAN": 2120.0, "ZBL": 2190.0}}}}, {"energy_eV": 3000, "area_Å²": {"r²SCAN": 0.841, "LDA": 0.839, "PBE0": 0.84, "ωB97M-V": 0.841, "Hartree–Fock": 0.842, "ZBL": 0.864, "Kr–C": 0.833, "Molière": 0.978}, "formulas'_errors_in_%_of_r²SCAN's_area": {"ZBL": 2.8, "Kr–C": -1.0, "Molière": 16.3}, "nuclear_stopping": {"Zn on Te": {"energy_in_the_laboratory_eV": 4537, "eV_Å²": {"r²SCAN": 1710.0, "ZBL": 1760.0}}, "Te on Zn": {"energy_in_the_laboratory_eV": 8855, "eV_Å²": {"r²SCAN": 3340.0, "ZBL": 3430.0}}}}]}, "electronic_states": {"about": "In r²SCAN. The screening is the energy as a share of the bare nuclei's repulsion. The spin is the excess of electrons with one spin over those with the other, or 2S. Where S² is well over S(S + 1), the determinant mixes several spin states, and its spin needn't be the true ground state's. Other methods' spins are given where their lowest configuration's differs. A dipole is positive if the second atom's end is. The next configuration's energy is over the lowest's, and is given only where one that was run lies within 1 eV. It has to differ in its numbers of σ, π, δ or φ electrons, or of doubly filled orbitals.", "values": [{"distance_Å": 0.3, "screening": 0.127, "electrons": "30 σ, 36 π, 12 δ, 4 φ", "spin": 0, "S²": 0.0, "highest_filled_level_eV": -3.52, "dipole_D": -0.82, "starts_tried": 9}, {"distance_Å": 0.35, "screening": 0.0994, "electrons": "31 σ, 36 π, 12 δ, 3 φ", "spin": 2, "S²": 2.0, "highest_filled_level_eV": -3.58, "dipole_D": -0.45, "starts_tried": 19}, {"distance_Å": 0.4, "screening": 0.08, "electrons": "32 σ, 36 π, 12 δ, 2 φ", "spin": 0, "S²": 1.0, "highest_filled_level_eV": -4.13, "dipole_D": -1.6, "spin_in_other_methods": {"LDA": 2, "PBE0": 2, "ωB97M-V": 2, "Hartree–Fock": 2}, "next_configuration_eV": 0.88, "starts_tried": 20}, {"distance_Å": 0.45, "screening": 0.0639, "electrons": "32 σ, 36 π, 14 δ", "spin": 0, "S²": 1.02, "highest_filled_level_eV": -2.23, "dipole_D": 0.42, "spin_in_other_methods": {"LDA": 2, "PBE0": 2, "ωB97M-V": 2, "Hartree–Fock": 2}, "next_configuration_eV": 0.7, "starts_tried": 20}, {"distance_Å": 0.5, "screening": 0.0505, "electrons": "33 σ, 36 π, 13 δ", "spin": 2, "S²": 2.01, "highest_filled_level_eV": -2.92, "dipole_D": -1.02, "next_configuration_eV": 0.89, "starts_tried": 19}, {"distance_Å": 0.6, "screening": 0.0332, "electrons": "33 σ, 36 π, 13 δ", "spin": 2, "S²": 2.01, "highest_filled_level_eV": -1.81, "dipole_D": -1.8, "spin_in_other_methods": {"LDA": 0, "PBE0": 0, "ωB97M-V": 0}, "next_configuration_eV": 0.02, "starts_tried": 15}, {"distance_Å": 0.7, "screening": 0.0229, "electrons": "34 σ, 36 π, 12 δ", "spin": 2, "S²": 2.0, "highest_filled_level_eV": -2.0, "dipole_D": 2.48, "next_configuration_eV": 0.59, "starts_tried": 13}, {"distance_Å": 0.8, "screening": 0.016, "electrons": "34 σ, 36 π, 12 δ", "spin": 0, "S²": 0.0, "highest_filled_level_eV": -3.68, "dipole_D": -0.63, "starts_tried": 7}, {"distance_Å": 0.9, "screening": 0.0109, "electrons": "34 σ, 36 π, 12 δ", "spin": 0, "S²": 0.0, "highest_filled_level_eV": -6.39, "dipole_D": 0.39, "starts_tried": 6}, {"distance_Å": 1.0, "screening": 0.00739, "electrons": "34 σ, 36 π, 12 δ", "spin": 0, "S²": 0.0, "highest_filled_level_eV": -6.8, "dipole_D": 0.41, "starts_tried": 5}, {"distance_Å": 1.1, "screening": 0.00502, "electrons": "34 σ, 36 π, 12 δ", "spin": 0, "S²": 0.0, "highest_filled_level_eV": -7.08, "dipole_D": -0.01, "starts_tried": 5}, {"distance_Å": 1.2, "screening": 0.00345, "electrons": "34 σ, 36 π, 12 δ", "spin": 0, "S²": 0.0, "highest_filled_level_eV": -7.22, "dipole_D": -0.55, "starts_tried": 5}, {"distance_Å": 1.3, "screening": 0.00237, "electrons": "34 σ, 36 π, 12 δ", "spin": 0, "S²": 0.0, "highest_filled_level_eV": -6.89, "dipole_D": -1.07, "starts_tried": 5}, {"distance_Å": 1.4, "screening": 0.00163, "electrons": "34 σ, 36 π, 12 δ", "spin": 0, "S²": 0.0, "highest_filled_level_eV": -6.63, "dipole_D": -1.53, "starts_tried": 5}, {"distance_Å": 1.5, "screening": 0.0011, "electrons": "34 σ, 36 π, 12 δ", "spin": 0, "S²": 0.0, "highest_filled_level_eV": -6.42, "dipole_D": -1.94, "starts_tried": 7}, {"distance_Å": 1.6, "screening": 0.000717, "electrons": "34 σ, 36 π, 12 δ", "spin": 0, "S²": 0.0, "highest_filled_level_eV": -6.24, "dipole_D": -2.3, "starts_tried": 7}, {"distance_Å": 1.8, "screening": 0.000247, "electrons": "34 σ, 36 π, 12 δ", "spin": 0, "S²": 0.0, "highest_filled_level_eV": -5.93, "dipole_D": -2.95, "starts_tried": 7}, {"distance_Å": 2.0, "screening": 1.51e-05, "electrons": "34 σ, 36 π, 12 δ", "spin": 0, "S²": 0.0, "highest_filled_level_eV": -5.67, "dipole_D": -3.49, "starts_tried": 7}, {"distance_Å": 2.2, "screening": -8.06e-05, "electrons": "34 σ, 36 π, 12 δ", "spin": 0, "S²": 0.0, "highest_filled_level_eV": -5.46, "dipole_D": -3.93, "spin_in_other_methods": {"Hartree–Fock": 2}, "next_configuration_eV": 0.57, "starts_tried": 8}, {"distance_Å": 2.4, "screening": -9.91e-05, "electrons": "34 σ, 36 π, 12 δ", "spin": 0, "S²": 0.0, "highest_filled_level_eV": -5.3, "dipole_D": -4.26, "spin_in_other_methods": {"Hartree–Fock": 2}, "next_configuration_eV": 0.13, "starts_tried": 13}]}, "convergence_with_the_basis": [{"distance_Å": 0.45, "r²SCAN_eV": {"double_zeta": 3231.9, "triple_zeta": 3187.9, "quadruple_zeta": 3177.7}, "triple_over_quadruple_in_%": 0.3}, {"distance_Å": 0.9, "r²SCAN_eV": {"double_zeta": 276.2, "triple_zeta": 272.5, "quadruple_zeta": 272.0}, "triple_over_quadruple_in_%": 0.2}, {"distance_Å": 1.4, "r²SCAN_eV": {"double_zeta": 26.55, "triple_zeta": 26.13, "quadruple_zeta": 26.05}, "triple_over_quadruple_in_%": 0.3}, {"distance_Å": 1.8, "r²SCAN_eV": {"double_zeta": 3.215, "triple_zeta": 3.079, "quadruple_zeta": 3.046}, "triple_over_quadruple_in_%": 1.1}], "against_VASP": {"about": "How close VASP's PAW files can come. These are other runs than those above: r²SCAN without spin and with Fermi smearing of 0.3 eV, for the pair and its atoms, so that both codes treat spin and occupations alike. The values are free energies. VASP had its PBE-made files, a cubic box of 11 Å and the stated cutoff. Its error is against PySCF with all electrons, and includes those of its frozen cores, its overlapping spheres, its cutoff and its box, and that of PySCF's basis. The box's reached 3.5% in tests with Cs, at 3 eV. VASP's error is given as a percentage only where the all-electron repulsion is over 3 eV. A null is a run that didn't converge or finish, as VASP's may not where its spheres overlap far.", "values": [{"distance_Å": 1.0, "all_electrons_eV": 165.9, "VASP_eV": {"Zn and Te at 400 eV": 47.04, "Zn_sv_GW and Te_sv_GW at 900 eV": 160.1}, "error_in_%": {"Zn and Te at 400 eV": -71.6, "Zn_sv_GW and Te_sv_GW at 900 eV": -3.5}}, {"distance_Å": 1.1, "all_electrons_eV": 102.6, "VASP_eV": {"Zn and Te at 400 eV": 37.25, "Zn_sv_GW and Te_sv_GW at 900 eV": 98.56}, "error_in_%": {"Zn and Te at 400 eV": -63.7, "Zn_sv_GW and Te_sv_GW at 900 eV": -3.9}}, {"distance_Å": 1.2, "all_electrons_eV": 64.49, "VASP_eV": {"Zn and Te at 400 eV": 31.0, "Zn_sv_GW and Te_sv_GW at 900 eV": 63.72}, "error_in_%": {"Zn and Te at 400 eV": -51.9, "Zn_sv_GW and Te_sv_GW at 900 eV": -1.2}}, {"distance_Å": 1.3, "all_electrons_eV": 41.01, "VASP_eV": {"Zn and Te at 400 eV": 25.37, "Zn_sv_GW and Te_sv_GW at 900 eV": 41.44}, "error_in_%": {"Zn and Te at 400 eV": -38.1, "Zn_sv_GW and Te_sv_GW at 900 eV": 1.1}}, {"distance_Å": 1.4, "all_electrons_eV": 26.11, "VASP_eV": {"Zn and Te at 400 eV": 19.64, "Zn_sv_GW and Te_sv_GW at 900 eV": 26.48}, "error_in_%": {"Zn and Te at 400 eV": -24.8, "Zn_sv_GW and Te_sv_GW at 900 eV": 1.4}}, {"distance_Å": 1.5, "all_electrons_eV": 16.43, "VASP_eV": {"Zn and Te at 400 eV": 14.15, "Zn_sv_GW and Te_sv_GW at 900 eV": 16.58}, "error_in_%": {"Zn and Te at 400 eV": -13.9, "Zn_sv_GW and Te_sv_GW at 900 eV": 0.9}}, {"distance_Å": 1.6, "all_electrons_eV": 10.05, "VASP_eV": {"Zn and Te at 400 eV": 9.39, "Zn_sv_GW and Te_sv_GW at 900 eV": 10.09}, "error_in_%": {"Zn and Te at 400 eV": -6.5, "Zn_sv_GW and Te_sv_GW at 900 eV": 0.4}}, {"distance_Å": 1.8, "all_electrons_eV": 3.022, "VASP_eV": {"Zn and Te at 400 eV": 2.973, "Zn_sv_GW and Te_sv_GW at 900 eV": 3.007}, "error_in_%": {"Zn and Te at 400 eV": -1.6, "Zn_sv_GW and Te_sv_GW at 900 eV": -0.5}}, {"distance_Å": 2.0, "all_electrons_eV": 0.042, "VASP_eV": {"Zn and Te at 400 eV": 0.019, "Zn_sv_GW and Te_sv_GW at 900 eV": 0.026}}, {"distance_Å": 2.2, "all_electrons_eV": -1.073, "VASP_eV": {"Zn and Te at 400 eV": -1.08, "Zn_sv_GW and Te_sv_GW at 900 eV": -1.081}}]}, "run_times": ["a free atom's levels in PySCF, in r²SCAN and then Hartree–Fock, to choose its frozen core, 2 runs (1 atoms): 3 to 5 s each on 16 vCPUs (AMD EPYC).", "all-electron runs of a free atom in PySCF: a search of its configurations in r²SCAN, and then LDA, PBE0, ωB97M-V, Hartree–Fock, MP2 and CCSD(T), 2 runs (1 atoms): 11 to 67 s each on 16 vCPUs (AMD EPYC).", "all-electron runs of the pair at each distance in PySCF: a search of its configurations in r²SCAN, and then LDA, PBE0, ωB97M-V, Hartree–Fock, MP2 and CCSD(T) (2 atoms): 1,998 s on 32 vCPUs (AMD EPYC).", "a search of the pair's configurations, in all-electron Hartree–Fock in PySCF (2 atoms): 674 s on 16 vCPUs (Intel Xeon).", "all-electron r²SCAN single points without spin in PySCF, of the pair and its atoms (2 atoms): 81 s on 16 vCPUs (AMD EPYC)."]}